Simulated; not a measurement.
{"material": "amorphous Zn₅₃Ga₃₈Hf₉ oxide", "nominal_atomic_percent": {"Ga": 16.67, "Hf": 3.95, "O": 56.14, "Zn": 23.25}, "how_its_cells_were_made": "The learned potential PET-MAD-S 1.6 cooled 6 melts of about 99 atoms (starting temperature 2900 to 3200 K) at 64 to 71 K/ps, with its pressure corrected to DFT's, to 45% of their starting temperature, and then to 300 K in a few ps. VASP, in r²SCAN+rVV10 without spin, then relaxed each glass's atoms and volume at 0 K. Springs kept the hot anions from pairing. So fast a quench leaves more disorder than a real glass has, and the composition may really crystallise or unmix.", "cell": "Number 3 of 6. One cell's values scatter about the glass's.", "atoms_in_the_cell": {"Ga": 18, "Hf": 4, "O": 59, "Zn": 24}, "structure": {"method": "A learned potential's quench, last relaxed in r²SCAN+rVV10 by our DFT code.", "cubic_cell_side_angstrom": 10.769, "positions_angstrom": {"Ga": [[5.52, 3.8, 1.02], [9.89, 0.21, 7.43], [8.36, 8.0, 7.82], [7.1, 10.54, 5.32], [9.49, 6.06, 5.35], [2.25, 3.86, 1.55], [9.36, 0.57, 4.02], [5.93, 5.14, 5.87], [0.06, 3.36, 6.82], [5.45, 8.26, 4.03], [4.08, 10.41, 5.14], [7.16, 5.79, 2.81], [1.65, 6.83, 0.37], [4.14, 5.78, 3.32], [1.71, 0.69, 0.7], [1.61, 1.15, 5.48], [3.55, 9.12, 10.11], [2.47, 10.54, 7.84]], "Hf": [[3.45, 2.57, 9.45], [8.87, 0.45, 0.46], [2.09, 7.91, 5.21], [5.69, 0.33, 8.33]], "O": [[4.85, 10.08, 3.48], [5.57, 10.76, 6.22], [3.17, 10.33, 0.82], [7.26, 0.38, 9.76], [5.02, 3.66, 5.27], [0.2, 3.88, 8.57], [1.58, 5.0, 0.26], [4.84, 1.22, 10.01], [3.32, 4.14, 3.05], [7.13, 8.96, 4.33], [2.44, 9.96, 6.03], [3.68, 1.25, 7.75], [3.6, 4.0, 8.09], [5.33, 6.19, 7.36], [6.62, 4.04, 10.19], [8.92, 10.38, 5.89], [6.55, 2.01, 7.68], [4.2, 9.52, 8.38], [3.79, 3.56, 0.36], [1.72, 3.04, 5.96], [8.8, 9.08, 0.11], [3.36, 1.34, 4.8], [5.41, 2.16, 2.06], [1.88, 9.18, 3.64], [4.28, 7.6, 2.72], [0.91, 0.72, 7.21], [9.23, 1.55, 2.32], [0.35, 7.18, 9.8], [7.32, 3.99, 2.25], [9.5, 5.48, 0.59], [8.35, 7.23, 6.17], [9.46, 9.6, 3.31], [0.23, 1.27, 4.33], [7.23, 7.33, 1.71], [7.67, 1.41, 4.56], [8.98, 2.43, 10.53], [7.87, 6.83, 9.16], [4.34, 8.36, 5.5], [1.8, 9.52, 9.25], [9.91, 0.39, 9.3], [1.73, 1.71, 9.91], [2.77, 6.13, 4.59], [7.48, 4.59, 6.69], [3.33, 7.38, 10.66], [6.84, 9.14, 7.96], [2.32, 7.2, 7.18], [9.98, 8.93, 7.91], [0.71, 7.35, 1.84], [5.89, 6.17, 4.26], [5.3, 5.49, 1.74], [0.68, 4.31, 2.83], [5.36, 9.08, 0.13], [0.12, 7.48, 5.22], [9.46, 2.1, 6.99], [1.77, 2.07, 1.87], [8.85, 6.05, 3.61], [0.15, 10.49, 0.93], [10.55, 4.67, 5.61], [7.22, 0.06, 1.65]], "Zn": [[9.28, 8.61, 5.02], [5.18, 7.29, 0.94], [5.18, 8.17, 7.26], [3.74, 2.83, 6.45], [0.08, 2.51, 2.77], [0.37, 9.13, 2.44], [10.66, 2.19, 9.39], [7.39, 2.39, 9.34], [10.73, 5.2, 9.86], [5.35, 0.35, 0.99], [8.36, 4.0, 0.64], [8.63, 7.12, 0.2], [7.72, 2.69, 6.3], [0.87, 7.88, 8.1], [7.04, 9.13, 9.99], [1.59, 4.53, 4.56], [7.75, 9.09, 2.37], [6.83, 5.29, 8.55], [7.25, 2.01, 2.73], [10.37, 5.84, 2.37], [4.34, 2.58, 3.65], [10.64, 9.33, 9.95], [3.34, 9.36, 2.46], [3.38, 5.78, 7.71]]}}, "density": {"method": "The volume that VASP's r²SCAN+rVV10 gave after the learned potential's quench.", "known_error": "It was 4% from the measured density (root mean square) in 45 oxide glasses and dense films.", "g_per_cm3": 5.96}, "thermal_conductivity": {"method": "Calculated by the harmonic theory of Allen and Feldman, in r²SCAN+rVV10 without spin, by our plane-wave PAW DFT code. That relaxed the cell's atoms again at its volume, to 0.003 eV/Å, and found its force constants by perturbation theory, at 500 eV and Γ. They were interpolated to 4×4×4 wavevectors, with the long-ranged forces of the Born charges. A mode's diffusivity sums its couplings to the others by the heat flux, and we gave that sum's delta function a Gaussian's standard deviation of 0.95 meV, which is four spacings of the lower half of the modes. The modes have Bose–Einstein statistics, and the structure is frozen at every temperature. Anharmonicity, the long free paths of sound waves, any electrons' heat and a film's interfaces are left out.", "known_error": "It usually reads low, and it failed its check on films. For about 55 bulk oxide glasses at room temperature, it gave a median 0.8 of the measured value, and 0.65 to 1.1 for eight in ten. About a quarter of those were measured as diffusivities, which we multiplied by our own heat capacities. For 19 oxide and nitride films the median was 0.8 too, but that range was 0.5 to 1.6, and it predicted the changes between one laboratory's films no better than assuming none. In–Zn and In–Ga–Zn oxides read 0.45 to 0.75, and no oxide of Hf or Zr could be checked. Other temperatures are nearly unchecked, and the cold values can be much lower still, as Si₃N₄'s was at 100 K.", "cautions": ["Some of these results are doubtful; see the notes after them."], "at_300_k_w_per_m_k": 0.83, "along_x_y_and_z_at_300_k_w_per_m_k": [0.835, 0.851, 0.803], "by_temperature_w_per_m_k": {"100 K": 0.466, "150 K": 0.614, "200 K": 0.714, "250 K": 0.782, "300 K": 0.83, "400 K": 0.887, "500 K": 0.918, "600 K": 0.937}, "notes_on_the_results": {"cautions": ["In this cell, the Bragg reflections are near or over our limit for a glass, so there may be some crystalline order."]}}, "dielectric_response": {"method": "Perturbation theory in r²SCAN+rVV10 by our DFT code, on a shifted 2×2×2 mesh, with the ions' part from the harmonic modes at Γ. One soft mode can dominate that part in a cell.", "known_error": "These weren't themselves checked against measurements. In 356 oxide cells both constants were a median 2% above those of a method in VASP, whose static constant erred by about 25% against measured oxides. That one was 1.6 to 1.8 times too high for five of nine films with much La or Zr, and only 0.4 to 0.6 of the four highest measured constants, those of Nb₂O₅, SrTa₂O₆, LaLuO₃ and a bismuth borate.", "electronic_dielectric_constant": 3.9, "static_dielectric_constant": 12.7, "mean_born_charges_e": {"Ga": 2.94, "Hf": 4.74, "O": -2.08, "Zn": 2.13}}, "run_times": ["r²SCAN+rVV10 relaxation, perturbation theory with a field and Allen–Feldman sums in our DFT code (105 atoms): 700 s on 16 vCPUs (AMD EPYC)."]}